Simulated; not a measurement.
{"formula": "IrAl", "space_group": "Pm-3m", "property": "relaxed structure and ground state", "method": {"name": "PBE0", "program": "dft", "in_general": "The crystal is relaxed with density functional theory in a plane-wave PAW code, using PBE0, a hybrid functional with a quarter of exact exchange, with spin. DFT starts from a learned potential's guess (PET-MAD or PET-OMat) where that lies near the starting structure, and from the starting structure too where the guess goes far. A few collinear magnetic orders are tried wherever a moment survives, and the relaxation keeps the starting symmetry unless such an order lowers it. All this is at 0 K, for perfectly ordered crystals, without zero-point energy, spin–orbit coupling, a Hubbard U or long-range dispersion forces. Here r²SCAN relaxes each crystal first and searches its magnetic orders. PBE0 then relaxes it again on a coarser k-mesh, and its energy is corrected to the usual mesh by the change that r²SCAN shows between the two. In HSE06, where we tested it, that leaves an error of about 2 meV per atom in an insulator, and up to 20 in a metal. Where both functionals give a crystal no moments and a gap of over 0.15 eV, and r²SCAN shows that the coarser mesh displaces its structure, that is corrected in the same way."}, "notes": ["PBE0 began from r²SCAN's result, and ran on a coarser k-mesh. Its energy is corrected to the usual mesh by the change that r²SCAN shows between the two, which in a metal leaves it uncertain by 5 to 20 meV per atom."], "structure": {"cell": {"a": 2.984}, "sites": [["Ir", "1a", 0, 0, 0], ["Al", "1b", 0.5, 0.5, 0.5]], "relaxed_in": "PBE0", "starting_structure": "a calculated one from the Open Quantum Materials Database", "before_relaxation": {"space_group": "Pm-3m", "cell": {"a": 2.998}, "sites": [["Ir", "1a", 0, 0, 0], ["Al", "1b", 0.5, 0.5, 0.5]]}}, "values": {"volume_Å3_per_atom": 13.29, "density_g_per_cm3": 13.7, "formation_energy_eV_per_atom": -1.217, "band_gap_eV": 0.0, "magnetic_order": "none"}, "notes_on_the_results": {"notes": ["Relaxed IrAl: space group Pm-3m, 2 atoms in the primitive cell, 13.29 Å³ per atom, 13.70 g/cm³", "Neighbours: Ir has 8 Al at 2.58 Å and 6 Ir at 2.98 Å. Al has 8 Ir at 2.58 Å and 6 Al at 2.98 Å.", "Formation energy: −1.217 eV per atom, from fcc Ir (space group Fm-3m) and fcc Al (space group Fm-3m).", "Magnetism: no moments. No lower state with moments came from a search in r²SCAN, or from a start with high spins in PBE0.", "r²SCAN had relaxed the crystal to 13.40 Å³ per atom.", "Band gap (PBE0): none, so it is a metal."]}, "run_times": {"this_calculation": ["The learned potential PET-MAD, first guess at the structure, which DFT may not use (2 atoms): 12 s on 4 vCPUs (AMD EPYC).", "r²SCAN single point, 6 runs (2 atoms): from 5 s (1,458 k-points) to 12 s (2,048 k-points, spin-polarised, light settings) on 4 vCPUs, summing to 54 s.", "r²SCAN relaxation, 2 runs (2 atoms, 5 steps): 6 s (3,456 k-points) and 24 s (8,788 k-points) on 4 vCPUs (Intel Xeon).", "PBE0 single point, 3 runs (2 atoms, 1,458 k-points): from 91 s to 3.2 min (spin-polarised) on 16 vCPUs (Intel Xeon), summing to 7.5 min.", "PBE0 relaxation (2 atoms, 1,458 k-points, 4 steps): 94 s on 16 vCPUs (AMD EPYC).", "Together these used 2.5 vCPU-hours."]}}